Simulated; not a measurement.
{"series": "A radical breaks one of a surface atom's bonds (the etchant: H; the surface: diamond(100)-(2×1), with one F on each dimer atom; the site: 1; the atom's end groups at first: F; the atom that the radical attacks: the reacting one; the kind of bond: one to the solid; the earlier steps' gas: F₂)", "what_changes": "the number of earlier steps on that atom, and where an atom has unlike bonds the one that breaks", "about": "These values are gathered from the members' own records, and the series may have further members that aren't given here. A pair of members is compared in the methods that have both. The methods disagree on it if two put it in opposite orders, each by more than any stated margin, and it's otherwise too close to tell if one is within that margin. Signs are counted likewise. A percentage is null where the mean size is within the margin. Agreement between methods doesn't show that they're right.", "quantities": [{"quantity": "the barrier from the lowest earlier minimum on the surface to the saddle, in eV", "methods_and_checks": [{"for": ["0, (*C)₂(*CF)CF, bond to *C (a back bond)"], "about": "Plane-wave PAW DFT on slabs in the DFT code, with no zero-point terms. A learned potential proposed the structures, r²SCAN+rVV10 converged them, and any other method is a single point on those. For five abstractions of H from silanes and germane by H or Br atoms in the gas, whose measured activation energies are 0.03 to 0.22 eV, r²SCAN+rVV10 and HSE06-D3(BJ) gave no barrier, and CCSD(T) on r²SCAN+rVV10's paths was 67% too low, so all missed our mark. The highest step of one atom's removal didn't predict the measured activation energies of eight whole etches of Si and SiO₂, and missed our mark. Three of those, all by halogens or their atoms, had a stage for which no path to a stable product was found, and the other five were off by 0.8 eV on average (about 80%). RPBE has no dispersion term, so can put a state that dispersion binds, as it does a large adsorbed molecule, far too high. The methods' agreement is therefore also counted without it."}, {"for": ["0, (*C)₂(*CF)CF, bond to *CF (a dimer bond)", "1, (*C)₂CF₂, bond to *C (a back bond)"], "about": "Plane-wave PAW DFT on slabs in the DFT code, with no zero-point terms. A learned potential proposed the structures, r²SCAN+rVV10 converged them, and any other method is a single point on those. For five abstractions of H from silanes and germane by H or Br atoms in the gas, whose measured activation energies are 0.03 to 0.22 eV, r²SCAN+rVV10 and HSE06-D3(BJ) gave no barrier, and CCSD(T) on r²SCAN+rVV10's paths was 67% too low, so all missed our mark. The highest step of one atom's removal didn't predict the measured activation energies of eight whole etches of Si and SiO₂, and missed our mark. Three of those, all by halogens or their atoms, had a stage for which no path to a stable product was found, and the other five were off by 0.8 eV on average (about 80%). RPBE has no dispersion term, so can put a state that dispersion binds, as it does a large adsorbed molecule, far too high. The methods' agreement is therefore also counted without it. A value “on a cluster” is a hybrid's on the slab, corrected to the named method on a cluster that is cut from it, and so isn't independent of that hybrid's."}], "members": [{"member": "0, (*C)₂(*CF)CF, bond to *C (a back bond)", "note": "No path was found. A search for the etchant's first reaction there has a record of its own."}, {"member": "0, (*C)₂(*CF)CF, bond to *CF (a dimer bond)", "note": "Its own record lists a doubt. Its path was found by leading the etchant in along one line, and a free one may react elsewhere first.", "r²SCAN+rVV10": 1.76, "CCSD(T) on a cluster": 2.1, "HSE06-D3(BJ)": 1.98, "rev-vdW-DF2": 1.62, "RPBE": 1.93, "ωB97M-V": 2.08}, {"member": "1, (*C)₂CF₂, bond to *C (a back bond)", "note": "Its own record lists a doubt. Earlier steps pressed their atoms into a tight place, and the value includes the relief of any strain there.", "r²SCAN+rVV10": 1.45, "CCSD(T) on a cluster": 1.76, "HSE06-D3(BJ)": 1.65, "rev-vdW-DF2": 1.35, "RPBE": 1.63, "ωB97M-V": 1.77}], "agreement": {"margin": 0.03, "all methods but CCSD(T) on a cluster and RPBE": {"on_each_member's_sign": {"agree": 2, "disagree": 0}, "on_each_pair's_order": {"agree": 1, "disagree": 0}}, "all methods": {"on_each_member's_sign": {"agree": 2, "disagree": 0}, "on_each_pair's_order": {"agree": 1, "disagree": 0}}, "HSE06-D3(BJ) against r²SCAN+rVV10": {"on_each_member's_sign": {"agree": 2, "disagree": 0}, "on_each_pair's_order": {"agree": 1, "disagree": 0}, "mean_difference": 0.21, "mean_absolute_difference_as_percent_of_the_mean_size": 13.1, "mean_absolute_difference_in_changes_between_members_as_percent_of_their_mean_size": 6.5}, "rev-vdW-DF2 against r²SCAN+rVV10": {"on_each_member's_sign": {"agree": 2, "disagree": 0}, "on_each_pair's_order": {"agree": 1, "disagree": 0}, "mean_difference": -0.12, "mean_absolute_difference_as_percent_of_the_mean_size": 7.5, "mean_absolute_difference_in_changes_between_members_as_percent_of_their_mean_size": 12.9}, "ωB97M-V against r²SCAN+rVV10": {"on_each_member's_sign": {"agree": 2, "disagree": 0}, "on_each_pair's_order": {"agree": 1, "disagree": 0}, "mean_difference": 0.32, "mean_absolute_difference_as_percent_of_the_mean_size": 19.9, "mean_absolute_difference_in_changes_between_members_as_percent_of_their_mean_size": 0.0}, "CCSD(T) on a cluster against r²SCAN+rVV10": {"on_each_member's_sign": {"agree": 2, "disagree": 0}, "on_each_pair's_order": {"agree": 1, "disagree": 0}, "mean_difference": 0.325, "mean_absolute_difference_as_percent_of_the_mean_size": 20.2, "mean_absolute_difference_in_changes_between_members_as_percent_of_their_mean_size": 9.7}, "RPBE against r²SCAN+rVV10": {"on_each_member's_sign": {"agree": 2, "disagree": 0}, "on_each_pair's_order": {"agree": 1, "disagree": 0}, "mean_difference": 0.175, "mean_absolute_difference_as_percent_of_the_mean_size": 10.9, "mean_absolute_difference_in_changes_between_members_as_percent_of_their_mean_size": 3.2}}}, {"quantity": "the largest rise on the whole way from the reactants to the products, any desorption included, in eV", "methods_and_checks": [{"for": ["0, (*C)₂(*CF)CF, bond to *C (a back bond)"], "about": "Plane-wave PAW DFT on slabs in the DFT code, with no zero-point terms. A learned potential proposed the structures, r²SCAN+rVV10 converged them, and any other method is a single point on those. For five abstractions of H from silanes and germane by H or Br atoms in the gas, whose measured activation energies are 0.03 to 0.22 eV, r²SCAN+rVV10 and HSE06-D3(BJ) gave no barrier, and CCSD(T) on r²SCAN+rVV10's paths was 67% too low, so all missed our mark. The highest step of one atom's removal didn't predict the measured activation energies of eight whole etches of Si and SiO₂, and missed our mark. Three of those, all by halogens or their atoms, had a stage for which no path to a stable product was found, and the other five were off by 0.8 eV on average (about 80%). RPBE has no dispersion term, so can put a state that dispersion binds, as it does a large adsorbed molecule, far too high. The methods' agreement is therefore also counted without it."}, {"for": ["0, (*C)₂(*CF)CF, bond to *CF (a dimer bond)", "1, (*C)₂CF₂, bond to *C (a back bond)"], "about": "Plane-wave PAW DFT on slabs in the DFT code, with no zero-point terms. A learned potential proposed the structures, r²SCAN+rVV10 converged them, and any other method is a single point on those. For five abstractions of H from silanes and germane by H or Br atoms in the gas, whose measured activation energies are 0.03 to 0.22 eV, r²SCAN+rVV10 and HSE06-D3(BJ) gave no barrier, and CCSD(T) on r²SCAN+rVV10's paths was 67% too low, so all missed our mark. The highest step of one atom's removal didn't predict the measured activation energies of eight whole etches of Si and SiO₂, and missed our mark. Three of those, all by halogens or their atoms, had a stage for which no path to a stable product was found, and the other five were off by 0.8 eV on average (about 80%). RPBE has no dispersion term, so can put a state that dispersion binds, as it does a large adsorbed molecule, far too high. The methods' agreement is therefore also counted without it. A value “on a cluster” is a hybrid's on the slab, corrected to the named method on a cluster that is cut from it, and so isn't independent of that hybrid's."}], "members": [{"member": "0, (*C)₂(*CF)CF, bond to *C (a back bond)", "note": "No path was found. A search for the etchant's first reaction there has a record of its own."}, {"member": "0, (*C)₂(*CF)CF, bond to *CF (a dimer bond)", "note": "Its own record lists a doubt. Its path was found by leading the etchant in along one line, and a free one may react elsewhere first.", "r²SCAN+rVV10": 1.76, "CCSD(T) on a cluster": 2.1, "HSE06-D3(BJ)": 1.98, "rev-vdW-DF2": 1.62, "RPBE": 1.96, "ωB97M-V": 2.09}, {"member": "1, (*C)₂CF₂, bond to *C (a back bond)", "note": "Its own record lists a doubt. Earlier steps pressed their atoms into a tight place, and the value includes the relief of any strain there.", "r²SCAN+rVV10": 1.45, "CCSD(T) on a cluster": 1.76, "HSE06-D3(BJ)": 1.65, "rev-vdW-DF2": 1.35, "RPBE": 1.67, "ωB97M-V": 1.78}], "agreement": {"margin": 0.03, "all methods but CCSD(T) on a cluster and RPBE": {"on_each_member's_sign": {"agree": 2, "disagree": 0}, "on_each_pair's_order": {"agree": 1, "disagree": 0}}, "all methods": {"on_each_member's_sign": {"agree": 2, "disagree": 0}, "on_each_pair's_order": {"agree": 1, "disagree": 0}}, "HSE06-D3(BJ) against r²SCAN+rVV10": {"on_each_member's_sign": {"agree": 2, "disagree": 0}, "on_each_pair's_order": {"agree": 1, "disagree": 0}, "mean_difference": 0.21, "mean_absolute_difference_as_percent_of_the_mean_size": 13.1, "mean_absolute_difference_in_changes_between_members_as_percent_of_their_mean_size": 6.5}, "rev-vdW-DF2 against r²SCAN+rVV10": {"on_each_member's_sign": {"agree": 2, "disagree": 0}, "on_each_pair's_order": {"agree": 1, "disagree": 0}, "mean_difference": -0.12, "mean_absolute_difference_as_percent_of_the_mean_size": 7.5, "mean_absolute_difference_in_changes_between_members_as_percent_of_their_mean_size": 12.9}, "ωB97M-V against r²SCAN+rVV10": {"on_each_member's_sign": {"agree": 2, "disagree": 0}, "on_each_pair's_order": {"agree": 1, "disagree": 0}, "mean_difference": 0.33, "mean_absolute_difference_as_percent_of_the_mean_size": 20.6, "mean_absolute_difference_in_changes_between_members_as_percent_of_their_mean_size": 0.0}, "CCSD(T) on a cluster against r²SCAN+rVV10": {"on_each_member's_sign": {"agree": 2, "disagree": 0}, "on_each_pair's_order": {"agree": 1, "disagree": 0}, "mean_difference": 0.325, "mean_absolute_difference_as_percent_of_the_mean_size": 20.2, "mean_absolute_difference_in_changes_between_members_as_percent_of_their_mean_size": 9.7}, "RPBE against r²SCAN+rVV10": {"on_each_member's_sign": {"agree": 2, "disagree": 0}, "on_each_pair's_order": {"agree": 1, "disagree": 0}, "mean_difference": 0.21, "mean_absolute_difference_as_percent_of_the_mean_size": 13.1, "mean_absolute_difference_in_changes_between_members_as_percent_of_their_mean_size": 6.5}}}, {"quantity": "the saddle's energy from the gas, in eV", "methods_and_checks": [{"for": ["0, (*C)₂(*CF)CF, bond to *C (a back bond)"], "about": "Plane-wave PAW DFT on slabs in the DFT code, with no zero-point terms. A learned potential proposed the structures, r²SCAN+rVV10 converged them, and any other method is a single point on those. For five abstractions of H from silanes and germane by H or Br atoms in the gas, whose measured activation energies are 0.03 to 0.22 eV, r²SCAN+rVV10 and HSE06-D3(BJ) gave no barrier, and CCSD(T) on r²SCAN+rVV10's paths was 67% too low, so all missed our mark. The highest step of one atom's removal didn't predict the measured activation energies of eight whole etches of Si and SiO₂, and missed our mark. Three of those, all by halogens or their atoms, had a stage for which no path to a stable product was found, and the other five were off by 0.8 eV on average (about 80%). RPBE has no dispersion term, so can put a state that dispersion binds, as it does a large adsorbed molecule, far too high. The methods' agreement is therefore also counted without it."}, {"for": ["0, (*C)₂(*CF)CF, bond to *CF (a dimer bond)", "1, (*C)₂CF₂, bond to *C (a back bond)"], "about": "Plane-wave PAW DFT on slabs in the DFT code, with no zero-point terms. A learned potential proposed the structures, r²SCAN+rVV10 converged them, and any other method is a single point on those. For five abstractions of H from silanes and germane by H or Br atoms in the gas, whose measured activation energies are 0.03 to 0.22 eV, r²SCAN+rVV10 and HSE06-D3(BJ) gave no barrier, and CCSD(T) on r²SCAN+rVV10's paths was 67% too low, so all missed our mark. The highest step of one atom's removal didn't predict the measured activation energies of eight whole etches of Si and SiO₂, and missed our mark. Three of those, all by halogens or their atoms, had a stage for which no path to a stable product was found, and the other five were off by 0.8 eV on average (about 80%). RPBE has no dispersion term, so can put a state that dispersion binds, as it does a large adsorbed molecule, far too high. The methods' agreement is therefore also counted without it. A value “on a cluster” is a hybrid's on the slab, corrected to the named method on a cluster that is cut from it, and so isn't independent of that hybrid's."}], "members": [{"member": "0, (*C)₂(*CF)CF, bond to *C (a back bond)", "note": "No path was found. A search for the etchant's first reaction there has a record of its own."}, {"member": "0, (*C)₂(*CF)CF, bond to *CF (a dimer bond)", "note": "Its own record lists a doubt. Its path was found by leading the etchant in along one line, and a free one may react elsewhere first.", "r²SCAN+rVV10": 1.71, "CCSD(T) on a cluster": 2.09, "HSE06-D3(BJ)": 1.97, "rev-vdW-DF2": 1.58, "RPBE": 1.96, "ωB97M-V": 2.09}, {"member": "1, (*C)₂CF₂, bond to *C (a back bond)", "note": "Its own record lists a doubt. Earlier steps pressed their atoms into a tight place, and the value includes the relief of any strain there.", "r²SCAN+rVV10": 1.4, "CCSD(T) on a cluster": 1.75, "HSE06-D3(BJ)": 1.64, "rev-vdW-DF2": 1.3, "RPBE": 1.67, "ωB97M-V": 1.78}], "agreement": {"margin": 0.03, "all methods but CCSD(T) on a cluster and RPBE": {"on_each_member's_sign": {"agree": 2, "disagree": 0}, "on_each_pair's_order": {"agree": 1, "disagree": 0}}, "all methods": {"on_each_member's_sign": {"agree": 2, "disagree": 0}, "on_each_pair's_order": {"agree": 1, "disagree": 0}}, "HSE06-D3(BJ) against r²SCAN+rVV10": {"on_each_member's_sign": {"agree": 2, "disagree": 0}, "on_each_pair's_order": {"agree": 1, "disagree": 0}, "mean_difference": 0.25, "mean_absolute_difference_as_percent_of_the_mean_size": 16.1, "mean_absolute_difference_in_changes_between_members_as_percent_of_their_mean_size": 6.5}, "rev-vdW-DF2 against r²SCAN+rVV10": {"on_each_member's_sign": {"agree": 2, "disagree": 0}, "on_each_pair's_order": {"agree": 1, "disagree": 0}, "mean_difference": -0.115, "mean_absolute_difference_as_percent_of_the_mean_size": 7.4, "mean_absolute_difference_in_changes_between_members_as_percent_of_their_mean_size": 9.7}, "ωB97M-V against r²SCAN+rVV10": {"on_each_member's_sign": {"agree": 2, "disagree": 0}, "on_each_pair's_order": {"agree": 1, "disagree": 0}, "mean_difference": 0.38, "mean_absolute_difference_as_percent_of_the_mean_size": 24.4, "mean_absolute_difference_in_changes_between_members_as_percent_of_their_mean_size": 0.0}, "CCSD(T) on a cluster against r²SCAN+rVV10": {"on_each_member's_sign": {"agree": 2, "disagree": 0}, "on_each_pair's_order": {"agree": 1, "disagree": 0}, "mean_difference": 0.365, "mean_absolute_difference_as_percent_of_the_mean_size": 23.5, "mean_absolute_difference_in_changes_between_members_as_percent_of_their_mean_size": 9.7}, "RPBE against r²SCAN+rVV10": {"on_each_member's_sign": {"agree": 2, "disagree": 0}, "on_each_pair's_order": {"agree": 1, "disagree": 0}, "mean_difference": 0.26, "mean_absolute_difference_as_percent_of_the_mean_size": 16.7, "mean_absolute_difference_in_changes_between_members_as_percent_of_their_mean_size": 6.5}}}, {"quantity": "the adsorption energy, in eV", "methods_and_checks": [{"for": ["0, (*C)₂(*CF)CF, bond to *C (a back bond)"], "about": "Plane-wave PAW DFT on slabs in the DFT code, with no zero-point terms. A learned potential proposed the structures, r²SCAN+rVV10 converged them, and any other method is a single point on those. For five abstractions of H from silanes and germane by H or Br atoms in the gas, whose measured activation energies are 0.03 to 0.22 eV, r²SCAN+rVV10 and HSE06-D3(BJ) gave no barrier, and CCSD(T) on r²SCAN+rVV10's paths was 67% too low, so all missed our mark. The highest step of one atom's removal didn't predict the measured activation energies of eight whole etches of Si and SiO₂, and missed our mark. Three of those, all by halogens or their atoms, had a stage for which no path to a stable product was found, and the other five were off by 0.8 eV on average (about 80%). RPBE has no dispersion term, so can put a state that dispersion binds, as it does a large adsorbed molecule, far too high. The methods' agreement is therefore also counted without it."}, {"for": ["0, (*C)₂(*CF)CF, bond to *CF (a dimer bond)", "1, (*C)₂CF₂, bond to *C (a back bond)"], "about": "Plane-wave PAW DFT on slabs in the DFT code, with no zero-point terms. A learned potential proposed the structures, r²SCAN+rVV10 converged them, and any other method is a single point on those. For five abstractions of H from silanes and germane by H or Br atoms in the gas, whose measured activation energies are 0.03 to 0.22 eV, r²SCAN+rVV10 and HSE06-D3(BJ) gave no barrier, and CCSD(T) on r²SCAN+rVV10's paths was 67% too low, so all missed our mark. The highest step of one atom's removal didn't predict the measured activation energies of eight whole etches of Si and SiO₂, and missed our mark. Three of those, all by halogens or their atoms, had a stage for which no path to a stable product was found, and the other five were off by 0.8 eV on average (about 80%). RPBE has no dispersion term, so can put a state that dispersion binds, as it does a large adsorbed molecule, far too high. The methods' agreement is therefore also counted without it. A value “on a cluster” is a hybrid's on the slab, corrected to the named method on a cluster that is cut from it, and so isn't independent of that hybrid's."}], "members": [{"member": "0, (*C)₂(*CF)CF, bond to *C (a back bond)", "note": "Its own record lists a doubt. A search for the etchant's first reaction there has a record of its own.", "r²SCAN+rVV10": -0.04, "HSE06-D3(BJ)": -0.02, "rev-vdW-DF2": -0.04, "RPBE": 0.03, "ωB97M-V": 0.01}, {"member": "0, (*C)₂(*CF)CF, bond to *CF (a dimer bond)", "note": "Its own record lists a doubt.", "r²SCAN+rVV10": -0.04, "CCSD(T) on a cluster": -0.01, "HSE06-D3(BJ)": -0.02, "rev-vdW-DF2": -0.04, "RPBE": 0.03, "ωB97M-V": 0.01}, {"member": "1, (*C)₂CF₂, bond to *C (a back bond)", "note": "Its own record lists a doubt. Earlier steps pressed their atoms into a tight place, and the value includes the relief of any strain there.", "r²SCAN+rVV10": -0.05, "CCSD(T) on a cluster": -0.01, "HSE06-D3(BJ)": -0.02, "rev-vdW-DF2": -0.05, "RPBE": 0.04, "ωB97M-V": 0.01}], "agreement": {"margin": 0.03, "all methods but RPBE and CCSD(T) on a cluster": {"on_each_member's_sign": {"agree": 0, "disagree": 0, "too_close_to_tell": 3}, "on_each_pair's_order": {"agree": 0, "disagree": 0, "too_close_to_tell": 3}}, "all methods": {"on_each_member's_sign": {"agree": 0, "disagree": 1, "too_close_to_tell": 2}, "on_each_pair's_order": {"agree": 0, "disagree": 0, "too_close_to_tell": 3}}, "HSE06-D3(BJ) against r²SCAN+rVV10": {"on_each_member's_sign": {"agree": 0, "disagree": 0, "too_close_to_tell": 3}, "on_each_pair's_order": {"agree": 0, "disagree": 0, "too_close_to_tell": 3}, "mean_difference": 0.0233, "mean_absolute_difference_as_percent_of_the_mean_size": 53.8, "mean_absolute_difference_in_changes_between_members_as_percent_of_their_mean_size": null}, "rev-vdW-DF2 against r²SCAN+rVV10": {"on_each_member's_sign": {"agree": 3, "disagree": 0}, "on_each_pair's_order": {"agree": 0, "disagree": 0, "too_close_to_tell": 3}, "mean_difference": 0.0, "mean_absolute_difference_as_percent_of_the_mean_size": 0.0, "mean_absolute_difference_in_changes_between_members_as_percent_of_their_mean_size": null}, "ωB97M-V against r²SCAN+rVV10": {"on_each_member's_sign": {"agree": 0, "disagree": 0, "too_close_to_tell": 3}, "on_each_pair's_order": {"agree": 0, "disagree": 0, "too_close_to_tell": 3}, "mean_difference": 0.0533, "mean_absolute_difference_as_percent_of_the_mean_size": 123.1, "mean_absolute_difference_in_changes_between_members_as_percent_of_their_mean_size": null}, "RPBE against r²SCAN+rVV10": {"on_each_member's_sign": {"agree": 0, "disagree": 1, "too_close_to_tell": 2}, "on_each_pair's_order": {"agree": 0, "disagree": 0, "too_close_to_tell": 3}, "mean_difference": 0.0767, "mean_absolute_difference_as_percent_of_the_mean_size": 176.9, "mean_absolute_difference_in_changes_between_members_as_percent_of_their_mean_size": null}, "CCSD(T) on a cluster against r²SCAN+rVV10": {"on_each_member's_sign": {"agree": 0, "disagree": 0, "too_close_to_tell": 2}, "on_each_pair's_order": {"agree": 0, "disagree": 0, "too_close_to_tell": 1}, "mean_difference": 0.035, "mean_absolute_difference_as_percent_of_the_mean_size": 77.8, "mean_absolute_difference_in_changes_between_members_as_percent_of_their_mean_size": null}}}, {"quantity": "the reaction energy, in eV", "methods_and_checks": [{"for": ["0, (*C)₂(*CF)CF, bond to *C (a back bond)"], "about": "Plane-wave PAW DFT on slabs in the DFT code, with no zero-point terms. A learned potential proposed the structures, r²SCAN+rVV10 converged them, and any other method is a single point on those. For five abstractions of H from silanes and germane by H or Br atoms in the gas, whose measured activation energies are 0.03 to 0.22 eV, r²SCAN+rVV10 and HSE06-D3(BJ) gave no barrier, and CCSD(T) on r²SCAN+rVV10's paths was 67% too low, so all missed our mark. The highest step of one atom's removal didn't predict the measured activation energies of eight whole etches of Si and SiO₂, and missed our mark. Three of those, all by halogens or their atoms, had a stage for which no path to a stable product was found, and the other five were off by 0.8 eV on average (about 80%). RPBE has no dispersion term, so can put a state that dispersion binds, as it does a large adsorbed molecule, far too high. The methods' agreement is therefore also counted without it."}, {"for": ["0, (*C)₂(*CF)CF, bond to *CF (a dimer bond)", "1, (*C)₂CF₂, bond to *C (a back bond)"], "about": "Plane-wave PAW DFT on slabs in the DFT code, with no zero-point terms. A learned potential proposed the structures, r²SCAN+rVV10 converged them, and any other method is a single point on those. For five abstractions of H from silanes and germane by H or Br atoms in the gas, whose measured activation energies are 0.03 to 0.22 eV, r²SCAN+rVV10 and HSE06-D3(BJ) gave no barrier, and CCSD(T) on r²SCAN+rVV10's paths was 67% too low, so all missed our mark. The highest step of one atom's removal didn't predict the measured activation energies of eight whole etches of Si and SiO₂, and missed our mark. Three of those, all by halogens or their atoms, had a stage for which no path to a stable product was found, and the other five were off by 0.8 eV on average (about 80%). RPBE has no dispersion term, so can put a state that dispersion binds, as it does a large adsorbed molecule, far too high. The methods' agreement is therefore also counted without it. A value “on a cluster” is a hybrid's on the slab, corrected to the named method on a cluster that is cut from it, and so isn't independent of that hybrid's."}], "members": [{"member": "0, (*C)₂(*CF)CF, bond to *C (a back bond)", "note": "Its own record lists a doubt. A search for the etchant's first reaction there has a record of its own. It's to the lowest product found. The first search's product gives +1.19 eV in r²SCAN+rVV10.", "r²SCAN+rVV10": 0.97, "HSE06-D3(BJ)": 1.25, "rev-vdW-DF2": 1.06, "RPBE": 1.39, "ωB97M-V": 1.26}, {"member": "0, (*C)₂(*CF)CF, bond to *CF (a dimer bond)", "note": "Its own record lists a doubt.", "r²SCAN+rVV10": -0.24, "CCSD(T) on a cluster": 0.02, "HSE06-D3(BJ)": 0.0, "rev-vdW-DF2": -0.11, "RPBE": 0.3, "ωB97M-V": -0.01}, {"member": "1, (*C)₂CF₂, bond to *C (a back bond)", "note": "Its own record lists a doubt. Earlier steps pressed their atoms into a tight place, and the value includes the relief of any strain there. It's to the lowest product found, which is at another bond or site than the path. The path's own is -2.26 eV in r²SCAN+rVV10.", "r²SCAN+rVV10": -2.94, "CCSD(T) on a cluster": -2.74, "HSE06-D3(BJ)": -2.83, "rev-vdW-DF2": -2.7, "RPBE": -2.56, "ωB97M-V": -2.73}], "agreement": {"margin": 0.03, "all methods but RPBE and CCSD(T) on a cluster": {"on_each_member's_sign": {"agree": 2, "disagree": 0, "too_close_to_tell": 1}, "on_each_pair's_order": {"agree": 3, "disagree": 0}}, "all methods": {"on_each_member's_sign": {"agree": 2, "disagree": 1}, "on_each_pair's_order": {"agree": 3, "disagree": 0}}, "HSE06-D3(BJ) against r²SCAN+rVV10": {"on_each_member's_sign": {"agree": 2, "disagree": 0, "too_close_to_tell": 1}, "on_each_pair's_order": {"agree": 3, "disagree": 0}, "mean_difference": 0.21, "mean_absolute_difference_as_percent_of_the_mean_size": 15.2, "mean_absolute_difference_in_changes_between_members_as_percent_of_their_mean_size": 4.3}, "rev-vdW-DF2 against r²SCAN+rVV10": {"on_each_member's_sign": {"agree": 3, "disagree": 0}, "on_each_pair's_order": {"agree": 3, "disagree": 0}, "mean_difference": 0.153, "mean_absolute_difference_as_percent_of_the_mean_size": 11.1, "mean_absolute_difference_in_changes_between_members_as_percent_of_their_mean_size": 3.8}, "ωB97M-V against r²SCAN+rVV10": {"on_each_member's_sign": {"agree": 2, "disagree": 0, "too_close_to_tell": 1}, "on_each_pair's_order": {"agree": 3, "disagree": 0}, "mean_difference": 0.243, "mean_absolute_difference_as_percent_of_the_mean_size": 17.6, "mean_absolute_difference_in_changes_between_members_as_percent_of_their_mean_size": 2.0}, "RPBE against r²SCAN+rVV10": {"on_each_member's_sign": {"agree": 2, "disagree": 1}, "on_each_pair's_order": {"agree": 3, "disagree": 0}, "mean_difference": 0.447, "mean_absolute_difference_as_percent_of_the_mean_size": 32.3, "mean_absolute_difference_in_changes_between_members_as_percent_of_their_mean_size": 4.1}, "CCSD(T) on a cluster against r²SCAN+rVV10": {"on_each_member's_sign": {"agree": 1, "disagree": 0, "too_close_to_tell": 1}, "on_each_pair's_order": {"agree": 1, "disagree": 0}, "mean_difference": 0.23, "mean_absolute_difference_as_percent_of_the_mean_size": 14.5, "mean_absolute_difference_in_changes_between_members_as_percent_of_their_mean_size": 2.2}}}]}